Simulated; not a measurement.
{"formula": "YBiO3", "space_group": "Pnma", "property": "a calculation that gave no result", "of": {"calculation": "the study of a defect", "settings": {"put": "Yb", "on": "Bi", "light": true}}, "method": {"name": "the study of a defect, for the crystal as relaxed in r²SCAN", "program": "VASP 6.6.1"}, "notes": ["The remaining notes are on the crystal's structure and ground state.", "With spin–orbit coupling a gap in r²SCAN is usually too narrow, so it needn't be nearer the real one than the gap without."], "structure": {"cell": {"a": 6.233, "b": 8.395, "c": 5.755}, "sites": [["Y", "4a", 0, 0, 0], ["Bi", "4c", 0.0302, 0.25, 0.4875], ["O", "4c", 0.4486, 0.25, 0.6484], ["O", "8d", 0.1798, 0.567, 0.6638]], "relaxed_in": "r²SCAN", "starting_structure": "a calculated one from the Alexandria database"}, "ground_state": {"method": "r²SCAN", "program": "our DFT code", "energy_above_hull_meV_per_atom": 53, "magnetic_order": "none"}, "notes_on_the_results": {"notes": ["Its levels aren't settled, since at a charge of +1 and −1 a run didn't finish or didn't settle.", "The remaining notes are on the crystal's structure and ground state.", "Without spin–orbit coupling, a wide gap in r²SCAN of an oxide of Bi is typically within about 10% of the measured edge of absorption."]}, "run_times": {"this_calculation": ["Our DFT code, r²SCAN single point (20 atoms, 36 k-points): 16 s on 4 vCPUs (Intel Xeon).", "Our DFT code, HSE06 single point with band energies (20 atoms, 24 k-points, bands at 3 k-points): 76 s on 16 vCPUs (AMD EPYC).", "Our DFT code, r²SCAN single point with band energies (20 atoms, 64 k-points, bands at 4 k-points): 13 s on 4 vCPUs (AMD EPYC).", "Our DFT code, r²SCAN DFPT Γ-point phonons, permittivity and Born charges with their ground state (20 atoms, 36 k-points, further k-points of its own for the field's response): 62 s on 16 vCPUs (AMD EPYC)."]}}